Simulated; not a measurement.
{"formula": "EuHgSnS4", "space_group": "Ama2", "property": "magnetic ordering temperature, exchange couplings and magnons", "method": {"name": "r²SCAN+U (U = 5.4 eV on Eu) linear response, with a classical Monte Carlo", "program": "The DFT code and UppASD 6.0.2", "known_error": "It gave 0.5 to 2.9 times the measured one, and came within a quarter for none."}, "notes": ["These values belong to the calculated collinear order, which may well not be the real one, and another order would have others.", "The spins are turned slightly, with all the electrons free to relax, and the energy is mapped on E = −Σ J e·e over pairs of unit vectors, so a positive J favours parallel spins.", "The model leaves out anisotropy, which can hold a collinear order against a small gain.", "The Curie–Weiss temperature is much rougher than an ordering temperature, and can have the wrong sign where couplings compete.", "A coupling's neighbours are the number of such pairs that an atom of its first site has, on average.", "With the same couplings, quantum spins S would have mean-field and Curie–Weiss temperatures (S + 1)/S times as large as these classical ones.", "The model leaves out the spins' dipolar energy, which matters where they order at a few kelvin.", "With a U the couplings and magnons may still be too strong. Classical spins order too low, which can hide that in the temperature.", "The values leave out spin–orbit coupling.", "The remaining notes are on the crystal's structure and ground state.", "r²SCAN can make the volume of a compound of divalent Eu 5% too small.", "r²SCAN puts europium's filled 4f states too high, so the real gap may be much wider than r²SCAN's.", "The ground state's band edges weren't searched for again with spin–orbit coupling, so its gap with that may be too wide. The ground state's two gaps alone don't show whether spin–orbit coupling has inverted the bands.", "With spin–orbit coupling a gap in r²SCAN+rVV10 is usually too narrow, unless the bands are inverted, so it needn't be nearer the real one than the gap without.", "r²SCAN+rVV10 can choose the wrong magnetic order, or give one to a crystal that really has none."], "caution": "Some of these results are doubtful; see the notes after them.", "values": {"neel_temperature_K": null, "mean_field_temperature_K": null, "curie_weiss_temperature_K": -3.1, "model_keeps_the_order": false, "magnon_bandwidth_meV": null, "mean_spins_with_what_they_induce_μB": {"Eu": 7.0}, "chief_couplings": [{"pair": "Eu–Eu", "distance_Å": 5.13, "neighbours": 2, "spins": "opposed", "J_meV": -0.02}, {"pair": "Eu–Eu", "distance_Å": 6.12, "neighbours": 4, "spins": "half opposed", "J_meV": -0.17}, {"pair": "Eu–Eu", "distance_Å": 6.62, "neighbours": 2, "spins": "opposed", "J_meV": -0.03}]}, "structure": {"cell": {"a": 10.251, "b": 10.302, "c": 6.617}, "sites": [["Eu", "4a", 0, 0, 0], ["Hg", "4b", 0.25, 0.176, 0.4616], ["Sn", "4b", 0.25, 0.2886, 0.9905], ["S", "4b", 0.25, 0.0832, 0.8024], ["S", "4b", 0.25, 0.4468, 0.7313], ["S", "8c", 0.0678, 0.2663, 0.2198]], "relaxed_in": "r²SCAN+rVV10", "starting_structure": "a calculated one from the Open Quantum Materials Database"}, "ground_state": {"method": "r²SCAN+rVV10", "program": "dft", "energy_above_hull_meV_per_atom": 62, "magnetic_order": "antiferromagnetic"}, "notes_on_the_results": {"notes": ["Europium's couplings are weak, so they can be sensitive to the PAW data, to the U, and to the orbitals on which that acts, which here are orthogonalised pseudo-atomic ones.", "In this calculation it is an insulator.", "All of one atom's couplings add up to: Eu +0.10 meV. In such a sum each counts as positive where it favours this order. The model fades them out between 7 and 14 Å, and each sum is of the faded ones, though the chief couplings are given whole. In the model, parallel spins lie 0.45 meV per spin above this order, with the structure held.", "Cooled in UppASD, the model ends in another collinear order, 0.27 meV per spin below this order. That gain is 85.0% of the cooled state's energy. In that state the Eu–Eu pairs at 6.12 Å that are parallel in this order have a mean cosine of −1.00, and the Eu–Eu pairs at 6.62 Å that are opposed in this order have a mean cosine of +1.00.", "In a classical Monte Carlo (UppASD) the cooled state orders at 1.4 K, against 2.5 K in mean field. Since that state isn't the collinear order that was calculated, neither of its temperatures is given as a value. Couplings from small turns may not hold so far from the calculated order, so they suggest only that turning some spins would lower it.", "The response is on a k-mesh of 45 points, with a smearing of 0.05 eV."]}, "run_times": {"this_property": ["r²SCAN+U single point (28 atoms, 24 k-points, spin-polarised, light settings): 20 s on 16 vCPUs (AMD EPYC).", "r²SCAN+U single point with exchange couplings (28 atoms, 45 k-points, spin-polarised): 23 min on 60 vCPUs (Intel Xeon).", "UppASD, classical Heisenberg Monte Carlo temperature scan with the model's ground state (4 spins and 132 couplings per cell, supercells of some thousands of spins): 3.4 min on 2 vCPUs (Intel Xeon).", "Together these used 23 vCPU-hours."]}}